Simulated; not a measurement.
{"material": "amorphous Zr₇₆Ga₁₇Nb₇ oxide", "family": "optical oxide films and glasses", "design": {"base": "Zr", "second": "Ga", "second_percent": 17, "third": "Nb", "third_percent": 7, "fourth": null, "fourth_percent": 0}, "nominal_atomic_percent": {"Ga": 5.76, "Nb": 2.37, "O": 66.1, "Zr": 25.76}, "method": "The learned potential PET-MAD-S 1.6 cooled 6 melts of about 99 atoms (starting temperature 3200 to 3800 K) at 70 to 83 K/ps, with its pressure corrected to DFT's, to 45% of their starting temperature, and then to 300 K in a few ps. r²SCAN+rVV10 then relaxed each glass's atoms and volume at 0 K. Springs kept the hot anions from pairing. So fast a quench leaves more disorder than a real glass has, and the composition may really crystallise or unmix. VASP then calculated the cells in r²SCAN+rVV10 at one k-point, without spin. A cell counts as relaxed if no force is over 0.15 eV/Å. A learned potential proposes how the ions follow a strain or a field, and directions in which it slides are pinned. That can leave one cell's modulus a fifth too high. The moduli are Voigt's averages, an upper bound. Neighbours are counted within 1.32 times the cation's usual distance to its three nearest anions, and their means are over the cations. The mean bond length averages each kind of bond's median. The formation energy is from the elements' crystals and molecules, whose runs had their own cutoff and k-meshes, with no correction. The electrons' responses are plain r²SCAN's. The spectrum is of independent electrons on a finer mesh, with the empty bands raised by HSE06's shift. Tauc's line is fitted where α is 30,000 to 200,000 per cm, and no gap is given where it ends well below the cells' lowest transitions. The index is at 633 nm, from ε∞ in a finite field, with that spectrum's dispersion.", "check_against_measurements": {"summary": "Against measurements on dense films and bulk glasses of oxides and oxynitrides, this method's mean error, and its root-mean-square error in a change, were: density 1% low and 5% (45 cases); Young's modulus 18% low and 21% (29 cases); index 1% high and 3% (34 cases); dielectric constant κ 3% low and 37% (76 cases); Tauc gap 13% low and 23% (31 cases, and 1 with no value). Over amorphous materials of all sorts, they were 1% high and 2% for 50 bond lengths, and 1% high and 13% for 53 coordination numbers. No formation energy or thermal conductivity was compared.", "properties": {"density": {"bar": "met", "least_change_taken_as_resolved": "12%"}, "Young's modulus": {"bar": "missed, with an error in a change of 21% (23% among films), against a bar of 11% and 64% for predicting no change", "least_change_taken_as_resolved": "26%"}, "refractive index": {"bar": "missed, with an error in a change of 4.1% among films, against a bar of 3.5% and 19% for predicting no change", "least_change_taken_as_resolved": "7%"}, "dielectric constant κ": {"bar": "missed, with an error in a change of 37% (45% among films), against a bar of 15% and 90% for predicting no change", "least_change_taken_as_resolved": "57%"}, "Tauc gap": {"bar": "missed, with an error in a change of 23%, against a bar of 9% and 39% for predicting no change", "least_change_taken_as_resolved": "26%"}, "mean bond length": {"bar": "missed, with an error in a change of 2.7% among films, against a bar of 2% and 22% for predicting no change", "least_change_taken_as_resolved": "4%"}, "mean coordination number": {"bar": "missed, with an error in a change of 13% (15% among films), against a bar of 10% and 69% for predicting no change", "least_change_taken_as_resolved": "17%"}}}, "known_limit": "In the comparison with measurements, five of nine films with much La or Zr had a calculated κ of 1.6 to 1.8 times the measured one, though two of LaLuO₃ had a third too little. So a rise in κ that comes from adding either may not be real.", "density_g_per_cm3": {"mean": 5.458, "standard_error": 0.02, "cells": 6}, "youngs_modulus_gpa": {"mean": 131.95, "standard_error": 1.795, "cells": 6}, "refractive_index": {"mean": 2.167, "standard_error": 0.003, "cells": 4}, "static_dielectric_constant": {"mean": 21.608, "standard_error": 0.271, "cells": 4}, "tauc_gap_ev": {"mean": 4.756, "standard_error": 0.057, "cells": 4}, "mean_coordination": {"mean": 6.178, "standard_error": 0.036, "cells": 6}, "mean_bond_length_angstrom": {"mean": 2.089, "standard_error": 0.002, "cells": 6}, "formation_energy_ev_per_atom": {"mean": -3.352, "standard_error": 0.006, "cells": 6}, "reuss_lower_bound_on_youngs_modulus_gpa": 119.594, "neighbours": {"Ga": {"O": {"number": 4.765, "median_distance_angstrom": 1.896}}, "Nb": {"O": {"number": 5.714, "median_distance_angstrom": 1.968}}, "O": {"Ga": {"number": 0.411, "median_distance_angstrom": 1.896}, "Nb": {"number": 0.203, "median_distance_angstrom": 1.968}, "Zr": {"number": 2.553, "median_distance_angstrom": 2.13}}, "Zr": {"O": {"number": 6.532, "median_distance_angstrom": 2.13}}}, "spectrum": {"note": "Near and below the gap it includes the defect states that so fast a quench leaves.", "photon_energy_ev": [3.8, 4.3, 4.8, 5.3, 5.8, 6.3, 6.8, 7.3, 7.8], "epsilon_2": [0.0, 0.0, 0.029, 0.43, 1.396, 2.889, 4.45, 5.492, 5.782]}, "notes_on_the_results": {"remarks": ["HSE06's highest filled and lowest empty levels at Γ, which may be a defect's, lie 4.44, 4.87, 4.97, 4.64 eV apart in the cells. It puts the six levels on each side of the gap 1.12 eV further apart, on average, than r²SCAN does.", "Tauc's line is fitted to the cells' mean r²SCAN spectrum of independent electrons, raised by that much, where α is 30,000 to 200,000 cm⁻¹. α first reaches 10,000 cm⁻¹ at 5.05 eV and 100,000 cm⁻¹ at 5.60 eV.", "The cells' own indices are 2.173, 2.165, 2.160, 2.170, and those cells' mean density is 5.455 g/cm³."]}, "run_times": ["melt and quench on the learned potential PET-MAD-S 1.6 (with VASP's single points, to correct its pressure), 6 runs (98 to 100 atoms): 3,429 to 5,875 s each on 4 vCPUs (AMD EPYC, Intel Xeon).", "r²SCAN+rVV10 relaxation in VASP, 6 runs (98 to 100 atoms): 515 to 1,462 s each on 16 vCPUs (AMD EPYC, Intel Xeon).", "r²SCAN response to a field in VASP, 4 runs (98 to 100 atoms): 1,174 to 1,523 s each on 16 vCPUs (AMD EPYC, Intel Xeon).", "r²SCAN+rVV10 force constants in VASP, 4 runs (98 to 100 atoms): 688 to 1,288 s each on 16 vCPUs (AMD EPYC, Intel Xeon).", "r²SCAN+rVV10 elastic constants in VASP, 6 runs (98 to 100 atoms): 1,266 to 1,871 s each on 16 vCPUs (AMD EPYC, Intel Xeon).", "HSE06 levels in VASP, 4 runs (98 to 100 atoms): 197 to 237 s each on 16 vCPUs (AMD EPYC, Intel Xeon).", "r²SCAN optical spectrum in VASP, 4 runs (98 to 100 atoms): 651 to 1,067 s each on 16 vCPUs (AMD EPYC, Intel Xeon)."]}